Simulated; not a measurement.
{"series": "dissociative adsorption, as the crystal changes (reaction: N₂H₄(g) → NH₂* + NH₂*; face: (0001)-2×2 with metal adatoms; cover of the other sites: none; site: an adatom and the nearest rest atom)", "what_changes": "the crystal", "about": "These values are gathered from the members' own records, and the series may have further members that aren't given here. A pair of members is compared in the methods that have both. The methods disagree on it if two put it in opposite orders, each by more than any stated margin, and it's otherwise too close to tell if one is within that margin. Signs are counted likewise. A percentage is null where the mean size is within the margin. Agreement between methods doesn't show that they're right.", "quantities": [{"quantity": "the barrier from the lowest earlier minimum on the surface to the saddle, in eV"}, {"quantity": "the largest rise on the whole way from the reactants to the products, any desorption included, in eV"}, {"quantity": "the saddle's energy from the gas, in eV", "methods_and_checks": ["Plane-wave PAW DFT on slabs in the DFT code, with no zero-point terms. A learned potential proposed the structures, r²SCAN+rVV10 converged them, and any other method is a single point on those. This sort of step missed our check against measurements. Against 3 measured activation energies of hydrides' and HCl's sticking on Si(001) and Ge(001), with zero-point terms added and the lowest of our mechanisms for each, r²SCAN+rVV10 was off by 0.33 eV on average (98% of their mean size), and too low in each. On the same structures the error was 0.26 eV (77%) in HSE06-D3(BJ), 0.21 eV (62%) in rev-vdW-DF2, 0.19 eV (57%) in RPBE. An apparent activation energy of sticking is only a rough measure of the saddle's energy from the gas. RPBE has no dispersion term, so can put a state that dispersion binds, as it does a large adsorbed molecule, far too high. The methods' agreement is therefore also counted without it."], "members": [{"member": "AlN, at an adatom and the nearest rest atom (bare Al and bare Al)", "note": "Its own record lists a doubt.", "r²SCAN+rVV10": -1.43, "HSE06-D3(BJ)": -1.16, "rev-vdW-DF2": -1.27, "RPBE": -0.62}, {"member": "GaN, at an adatom and the nearest rest atom (bare Ga and bare Ga)", "r²SCAN+rVV10": -0.75, "HSE06-D3(BJ)": -0.4, "rev-vdW-DF2": -0.54, "RPBE": 0.15}, {"member": "InN, at an adatom and the nearest rest atom (bare In and bare In)", "note": "Its own record lists a doubt. In its lowest product a bond of the surface's own has opened. In its lowest product a fragment is also bonded to a further atom of the surface, and other members may have missed such a form. The program warned of one of its states in HSE06-D3(BJ).", "r²SCAN+rVV10": -0.85, "HSE06-D3(BJ)": -0.53, "rev-vdW-DF2": -0.89, "RPBE": -0.34}], "agreement": {"margin": 0.03, "all methods but RPBE": {"on_each_member's_sign": {"agree": 3, "disagree": 0}, "on_each_pair's_order": {"agree": 3, "disagree": 0}}, "all methods": {"on_each_member's_sign": {"agree": 2, "disagree": 1}, "on_each_pair's_order": {"agree": 3, "disagree": 0}}, "HSE06-D3(BJ) against r²SCAN+rVV10": {"on_each_member's_sign": {"agree": 3, "disagree": 0}, "on_each_pair's_order": {"agree": 3, "disagree": 0}, "mean_difference": 0.313, "mean_absolute_difference_as_percent_of_the_mean_size": 31.0, "mean_absolute_difference_in_changes_between_members_as_percent_of_their_mean_size": 11.8}, "rev-vdW-DF2 against r²SCAN+rVV10": {"on_each_member's_sign": {"agree": 3, "disagree": 0}, "on_each_pair's_order": {"agree": 3, "disagree": 0}, "mean_difference": 0.11, "mean_absolute_difference_as_percent_of_the_mean_size": 13.5, "mean_absolute_difference_in_changes_between_members_as_percent_of_their_mean_size": 36.8}, "RPBE against r²SCAN+rVV10": {"on_each_member's_sign": {"agree": 2, "disagree": 1}, "on_each_pair's_order": {"agree": 3, "disagree": 0}, "mean_difference": 0.74, "mean_absolute_difference_as_percent_of_the_mean_size": 73.3, "mean_absolute_difference_in_changes_between_members_as_percent_of_their_mean_size": 57.4}}}, {"quantity": "the adsorption energy, in eV", "methods_and_checks": ["Plane-wave PAW DFT on slabs in the DFT code, with no zero-point terms. A learned potential proposed the structures, r²SCAN+rVV10 converged them, and any other method is a single point on those. This sort of step missed our check against measurements. Against 3 measured activation energies of hydrides' and HCl's sticking on Si(001) and Ge(001), with zero-point terms added and the lowest of our mechanisms for each, r²SCAN+rVV10 was off by 0.33 eV on average (98% of their mean size), and too low in each. On the same structures the error was 0.26 eV (77%) in HSE06-D3(BJ), 0.21 eV (62%) in rev-vdW-DF2, 0.19 eV (57%) in RPBE. An apparent activation energy of sticking is only a rough measure of the saddle's energy from the gas. RPBE has no dispersion term, so can put a state that dispersion binds, as it does a large adsorbed molecule, far too high. The methods' agreement is therefore also counted without it."], "members": [{"member": "AlN, at an adatom and the nearest rest atom (bare Al and bare Al)", "note": "Its own record lists a doubt. In its adsorbed state the surface is already a radical, so the gas has begun to react.", "r²SCAN+rVV10": -2.1, "HSE06-D3(BJ)": -2.05, "rev-vdW-DF2": -1.81, "RPBE": -1.06}, {"member": "GaN, at an adatom and the nearest rest atom (bare Ga and bare Ga)", "r²SCAN+rVV10": -1.91, "HSE06-D3(BJ)": -1.9, "rev-vdW-DF2": -1.64, "RPBE": -0.91}, {"member": "InN, at an adatom and the nearest rest atom (bare In and bare In)", "note": "Its own record lists a doubt. In its adsorbed state a bond of the surface's own has already changed. In its lowest product a bond of the surface's own has opened. In its lowest product a fragment is also bonded to a further atom of the surface, and other members may have missed such a form. The program warned of one of its states in HSE06-D3(BJ).", "r²SCAN+rVV10": -1.92, "HSE06-D3(BJ)": -2.02, "rev-vdW-DF2": -1.92, "RPBE": -1.35}], "agreement": {"margin": 0.03, "all methods but RPBE": {"on_each_member's_sign": {"agree": 3, "disagree": 0}, "on_each_pair's_order": {"agree": 1, "disagree": 1, "too_close_to_tell": 1}}, "all methods": {"on_each_member's_sign": {"agree": 3, "disagree": 0}, "on_each_pair's_order": {"agree": 1, "disagree": 1, "too_close_to_tell": 1}}, "HSE06-D3(BJ) against r²SCAN+rVV10": {"on_each_member's_sign": {"agree": 3, "disagree": 0}, "on_each_pair's_order": {"agree": 1, "disagree": 0, "too_close_to_tell": 2}, "mean_difference": -0.0133, "mean_absolute_difference_as_percent_of_the_mean_size": 2.7, "mean_absolute_difference_in_changes_between_members_as_percent_of_their_mean_size": 78.9}, "rev-vdW-DF2 against r²SCAN+rVV10": {"on_each_member's_sign": {"agree": 3, "disagree": 0}, "on_each_pair's_order": {"agree": 1, "disagree": 1, "too_close_to_tell": 1}, "mean_difference": 0.187, "mean_absolute_difference_as_percent_of_the_mean_size": 9.4, "mean_absolute_difference_in_changes_between_members_as_percent_of_their_mean_size": 152.6}, "RPBE against r²SCAN+rVV10": {"on_each_member's_sign": {"agree": 3, "disagree": 0}, "on_each_pair's_order": {"agree": 1, "disagree": 1, "too_close_to_tell": 1}, "mean_difference": 0.87, "mean_absolute_difference_as_percent_of_the_mean_size": 44.0, "mean_absolute_difference_in_changes_between_members_as_percent_of_their_mean_size": 247.4}}}, {"quantity": "the reaction energy, in eV", "methods_and_checks": ["Plane-wave PAW DFT on slabs in the DFT code, with no zero-point terms. A learned potential proposed the structures, r²SCAN+rVV10 converged them, and any other method is a single point on those. This sort of step missed our check against measurements. Against 3 measured activation energies of hydrides' and HCl's sticking on Si(001) and Ge(001), with zero-point terms added and the lowest of our mechanisms for each, r²SCAN+rVV10 was off by 0.33 eV on average (98% of their mean size), and too low in each. On the same structures the error was 0.26 eV (77%) in HSE06-D3(BJ), 0.21 eV (62%) in rev-vdW-DF2, 0.19 eV (57%) in RPBE. An apparent activation energy of sticking is only a rough measure of the saddle's energy from the gas. RPBE has no dispersion term, so can put a state that dispersion binds, as it does a large adsorbed molecule, far too high. The methods' agreement is therefore also counted without it."], "members": [{"member": "AlN, at an adatom and the nearest rest atom (bare Al and bare Al)", "note": "Its own record lists a doubt.", "r²SCAN+rVV10": -5.04, "HSE06-D3(BJ)": -4.97, "rev-vdW-DF2": -4.7, "RPBE": -4.16}, {"member": "GaN, at an adatom and the nearest rest atom (bare Ga and bare Ga)", "r²SCAN+rVV10": -3.93, "HSE06-D3(BJ)": -3.86, "rev-vdW-DF2": -3.48, "RPBE": -2.99}, {"member": "InN, at an adatom and the nearest rest atom (bare In and bare In)", "note": "Its own record lists a doubt. In its lowest product a bond of the surface's own has opened. In its lowest product a fragment is also bonded to a further atom of the surface, and other members may have missed such a form. The program warned of one of its states in HSE06-D3(BJ).", "r²SCAN+rVV10": -4.04, "HSE06-D3(BJ)": -3.9, "rev-vdW-DF2": -3.62, "RPBE": -2.92}], "agreement": {"margin": 0.03, "all methods but RPBE": {"on_each_member's_sign": {"agree": 3, "disagree": 0}, "on_each_pair's_order": {"agree": 3, "disagree": 0}}, "all methods": {"on_each_member's_sign": {"agree": 3, "disagree": 0}, "on_each_pair's_order": {"agree": 2, "disagree": 1}}, "HSE06-D3(BJ) against r²SCAN+rVV10": {"on_each_member's_sign": {"agree": 3, "disagree": 0}, "on_each_pair's_order": {"agree": 3, "disagree": 0}, "mean_difference": 0.0933, "mean_absolute_difference_as_percent_of_the_mean_size": 2.2, "mean_absolute_difference_in_changes_between_members_as_percent_of_their_mean_size": 6.3}, "rev-vdW-DF2 against r²SCAN+rVV10": {"on_each_member's_sign": {"agree": 3, "disagree": 0}, "on_each_pair's_order": {"agree": 3, "disagree": 0}, "mean_difference": 0.403, "mean_absolute_difference_as_percent_of_the_mean_size": 9.3, "mean_absolute_difference_in_changes_between_members_as_percent_of_their_mean_size": 9.9}, "RPBE against r²SCAN+rVV10": {"on_each_member's_sign": {"agree": 3, "disagree": 0}, "on_each_pair's_order": {"agree": 2, "disagree": 1}, "mean_difference": 0.98, "mean_absolute_difference_as_percent_of_the_mean_size": 22.6, "mean_absolute_difference_in_changes_between_members_as_percent_of_their_mean_size": 21.6}}}]}